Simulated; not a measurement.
{"material": "amorphous SiO₂/largely crystalline HfO₂ with an oxide layer of 75% Mg and 25% Ta", "family": "dipole layers between amorphous silica and largely crystalline hafnia", "design": {"dopant": "Mg", "codopant": "Ta", "share": 25}, "added_cations_1e14_per_cm2": {"Mg": 5.44, "Ta": 1.81}, "method": "Learned potentials made this structure. NEP89 quenched the two films, and PET-MAD relaxed them, and then, with every mass set to 25 u, melted the middle of the stack at 5000 K, held it at 3200 K for 4.5 ps, cooled it to 1400 K in 9 ps and then to 100 K, and relaxed it. r²SCAN at 500 eV (PAW, Γ point, dipole correction) then relaxed it for up to 12 steps, towards 0.12 eV/Å. Atoms tagged 0 stayed where the potentials put them, and those tagged 2 moved as one body. The undoped stacks' and crystalline oxides' values were calculated beforehand in the DFT code, with the same PAW files. A threshold shift is the vacuum step of a blank, which is the same stack with a layer of HfO₂, less this stack's.", "check_against_measurements": "This method missed its check: for six elements, differences between mean shifts were 0.32 V off, where 0.25 was allowed and predicting no change gives 0.44. That supports a large change's direction, and not its size. The other quantities are unchecked.", "limits": "There is no silicon channel, gate metal or fixed charge, and the layer was put at the interface by hand. The potentials have no explicit long-range electrostatics. PET-MAD's energies favour large dipoles more than r²SCAN's do, so it probably exaggerates differences between layers. The slab's free faces can set its gap. The melt's height is fixed by an assumed volume for each oxide, which the added thickness mostly repeats.", "note": "This is one small glass. Its step scatters from glass to glass by 0.6 to 1.2 V, depending on the layer, so only the mean of many is a prediction. A state's shares are as the DFT code divides it among the atoms, and another division would give other shares.", "zero_of_the_shifts": "The blank only adds HfO₂ to HfO₂, which should shift nothing, yet its vacuum step lies 0.26 ± 0.05 V from that of the stack with no layer, for an unknown cause. So the zero of these shifts is unsure by about that much, and those from the blank were mostly more negative than the measured ones.", "threshold_shift_of_all_cells_V": {"mean": -0.267, "standard_error": 0.081, "cells": 128, "mean_from_the_stack_with_no_layer": -0.003}, "r2SCAN": {"vacuum_step_hafnia_less_silica_eV": -1.142, "slab_gap_eV": 4.39, "highest_filled_state_shares": {"O": 0.95, "Si": 0.0, "Hf": 0.05, "Ta": 0.0, "Mg": 0.0}, "lowest_empty_state_shares": {"O": 0.35, "Si": 0.0, "Hf": 0.16, "Ta": 0.47, "Mg": 0.01}, "threshold_shift_V": -0.802, "largest_force_left_eV_per_angstrom": 0.082, "dopants": {"Mg": {"effective_coordination_number": 4.31, "oxygen_bond_angstrom": 2.035, "share_of_its_oxygens_on_Si": 0.54, "share_of_its_oxygens_on_Hf": 0.64}, "Ta": {"effective_coordination_number": 5.58, "oxygen_bond_angstrom": 1.979, "share_of_its_oxygens_on_Si": 0.17, "share_of_its_oxygens_on_Hf": 0.83}}, "Si_O_Si_bridges": 41, "oxygens_on_one_Si": 14, "O_O_bonds": 0}, "structure_from_the_learned_potentials": {"cell_angstrom": [10.5, 10.5, 29.0], "elements": "O O O O O Si Si O Si Si Si Si O O O O O O Si O O O Si O Si Si O Si Si O O O O O O Si O O O O Si O O O O Si Si Si O O O Si Si Si O O O O O O O Si O O O Si O O Si Si O O Hf Hf O Hf Hf O Hf O O O O O Hf O O O O Hf O O Hf Hf Hf Hf Hf O Hf O O Hf Hf O O O O O O O O Hf O O Hf O Hf O O O O O Hf O O Hf O O O O O Hf O O O O Hf O Hf O O O Hf O Ta Mg Mg O O O O O O O Mg Mg O Mg Mg O Ta O O", "tags": "1110001010101101001111000100110001011100111010110101001111011100011100002121211222111211111221211111222121112222222222212111111221222111211212221111111111111111111", "positions_angstrom": [[9.069, 10.236, 10.755], [10.44, 8.4, 9.194], [0.598, 9.834, 14.331], [3.056, 2.138, 5.612], [9.836, 2.84, 7.904], [6.588, 8.017, 8.861], [0.358, 8.279, 14.75], [6.633, 6.939, 7.657], [3.161, 9.615, 10.431], [5.746, 5.693, 7.169], [7.879, 3.623, 12.238], [9.728, 3.36, 6.35], [7.474, 7.055, 12.738], [6.332, 3.235, 12.64], [7.892, 8.933, 8.707], [3.772, 2.897, 12.287], [4.562, 0.267, 6.779], [6.863, 2.815, 7.845], [7.623, 6.468, 11.227], [0.306, 1.65, 10.088], [8.539, 2.378, 11.415], [6.442, 7.174, 10.26], [1.737, 2.535, 6.445], [1.404, 1.349, 7.522], [3.181, 6.99, 7.025], [10.486, 6.856, 9.801], [0.522, 5.616, 8.854], [4.098, 9.515, 7.646], [0.77, 0.854, 13.872], [4.956, 0.779, 13.328], [2.936, 9.624, 8.797], [5.341, 8.984, 8.535], [10.031, 4.957, 6.475], [2.305, 1.263, 13.384], [1.696, 6.51, 6.623], [3.689, 1.268, 12.487], [2.106, 9.224, 11.688], [2.697, 6.784, 12.827], [3.284, 7.019, 8.659], [5.412, 4.876, 8.53], [5.09, 3.672, 11.629], [3.664, 0.56, 11.009], [8.729, 4.17, 13.514], [1.871, 3.975, 7.214], [2.843, 4.211, 15.329], [6.883, 3.196, 6.25], [1.191, 6.212, 12.571], [4.262, 3.901, 15.963], [3.531, 8.483, 6.523], [3.997, 4.081, 17.61], [0.426, 2.668, 5.49], [3.229, 8.238, 12.446], [5.512, 3.273, 8.645], [0.095, 1.511, 8.477], [8.973, 6.793, 10.401], [7.637, 4.854, 11.196], [0.966, 6.7, 11.048], [0.158, 7.152, 13.488], [6.562, 4.777, 6.12], [5.442, 2.91, 10.205], [10.35, 1.015, 12.586], [9.256, 9.546, 9.279], [9.449, 0.382, 8.379], [4.343, 6.039, 6.444], [8.344, 2.953, 5.642], [9.651, 1.212, 11.188], [4.747, 5.19, 11.459], [4.156, 8.346, 11.037], [0.892, 5.282, 7.315], [4.426, 1.811, 6.403], [4.299, 2.592, 7.826], [5.72, 2.302, 5.555], [7.417, 1.748, 23.08], [0.204, 3.024, 19.241], [2.164, 0.604, 23.5], [0.56, 7.777, 19.384], [3.916, 1.755, 23.08], [3.524, 1.217, 18.734], [9.438, 0.137, 18.31], [2.161, 5.858, 23.508], [0.414, 3.008, 21.501], [9.164, 8.298, 23.449], [5.646, 9.37, 19.917], [1.708, 7.782, 15.488], [4.094, 2.992, 19.315], [5.669, 0.604, 23.503], [0.723, 1.286, 18.366], [5.466, 4.946, 15.646], [7.328, 4.694, 17.9], [7.328, 3.249, 19.359], [8.881, 1.831, 19.279], [0.412, 5.533, 21.693], [3.912, 7.008, 23.078], [2.221, 10.422, 18.004], [9.165, 9.666, 21.971], [9.291, 3.309, 15.384], [7.435, 8.146, 19.387], [5.775, 6.931, 19.046], [7.72, 9.195, 16.085], [9.123, 6.904, 19.377], [9.162, 5.856, 23.51], [0.414, 1.751, 23.081], [5.666, 9.669, 21.975], [5.943, 1.985, 18.824], [5.664, 5.86, 23.507], [0.454, 9.169, 17.943], [7.473, 9.67, 18.101], [2.089, 3.852, 19.562], [7.417, 0.283, 21.682], [5.664, 3.046, 23.455], [9.165, 3.043, 23.463], [2.163, 9.672, 21.971], [2.161, 8.299, 23.443], [0.413, 8.259, 21.491], [7.415, 7.005, 23.08], [0.413, 0.286, 21.685], [9.164, 4.415, 21.988], [7.424, 3.006, 21.502], [5.66, 8.3, 23.449], [4.019, 9.209, 17.85], [3.915, 8.26, 21.491], [9.217, 4.371, 19.759], [5.888, 6.277, 17.03], [2.356, 6.786, 19.477], [9.066, 5.324, 15.807], [3.579, 8.474, 15.881], [0.475, 6.122, 17.902], [7.419, 8.255, 21.493], [3.913, 5.532, 21.694], [5.626, 4.231, 19.967], [3.918, 0.286, 21.687], [5.664, 4.42, 21.985], [2.166, 3.045, 23.455], [5.912, 0.134, 16.366], [9.015, 0.172, 16.395], [7.09, 9.968, 14.264], [0.412, 7.007, 23.077], [5.863, 7.878, 15.674], [4.012, 7.939, 19.393], [9.163, 0.599, 23.501], [9.212, 9.386, 19.915], [7.416, 5.532, 21.694], [2.161, 4.418, 21.984], [3.916, 3.008, 21.498], [9.125, 5.599, 17.803], [8.87, 6.312, 14.114], [6.125, 8.338, 13.671], [3.859, 6.817, 17.188], [1.016, 4.696, 12.894], [2.678, 10.223, 16.089], [9.941, 3.654, 17.39], [7.802, 7.186, 17.306], [9.314, 8.104, 15.262], [0.396, 2.177, 14.779], [2.424, 5.496, 17.901], [4.364, 6.438, 10.101], [2.212, 9.336, 19.83], [5.459, 0.16, 18.339], [2.121, 3.439, 13.769], [4.121, 8.659, 13.728], [6.117, 1.175, 14.87], [7.639, 2.271, 15.181], [4.824, 2.431, 15.525]]}, "structure_after_r2SCAN": {"cell_angstrom": [10.5, 10.5, 29.0], "elements": "O O O O O Si Si O Si Si Si Si O O O O O O Si O O O Si O Si Si O Si Si O O O O O O Si O O O O Si O O O O Si Si Si O O O Si Si Si O O O O O O O Si O O O Si O O Si Si O O Hf Hf O Hf Hf O Hf O O O O O Hf O O O O Hf O O Hf Hf Hf Hf Hf O Hf O O Hf Hf O O O O O O O O Hf O O Hf O Hf O O O O O Hf O O Hf O O O O O Hf O O O O Hf O Hf O O O Hf O Ta Mg Mg O O O O O O O Mg Mg O Mg Mg O Ta O O", "tags": "1110001010101101001111000100110001011100111010110101001111011100011100002121211222111211111221211111222121112222222222212111111221222111211212221111111111111111111", "positions_angstrom": [[9.128, 10.167, 10.746], [10.464, 8.4, 9.128], [0.729, 9.694, 14.212], [3.056, 2.138, 5.612], [9.836, 2.84, 7.904], [6.588, 8.017, 8.861], [0.505, 8.137, 14.638], [6.633, 6.939, 7.657], [3.226, 9.576, 10.404], [5.746, 5.693, 7.169], [7.962, 3.558, 12.132], [9.728, 3.36, 6.35], [7.57, 6.91, 12.68], [6.428, 3.196, 12.583], [7.892, 8.933, 8.707], [3.864, 2.83, 12.264], [4.562, 0.267, 6.779], [6.863, 2.815, 7.845], [7.689, 6.386, 11.154], [0.354, 1.609, 10.076], [8.575, 2.278, 11.34], [6.494, 7.131, 10.237], [1.737, 2.535, 6.445], [1.404, 1.349, 7.522], [3.181, 6.99, 7.025], [10.54, 6.88, 9.77], [0.522, 5.616, 8.854], [4.098, 9.515, 7.646], [0.902, 0.728, 13.796], [5.097, 0.648, 13.151], [2.936, 9.624, 8.797], [5.341, 8.984, 8.535], [10.031, 4.957, 6.475], [2.418, 1.129, 13.267], [1.696, 6.51, 6.623], [3.805, 1.192, 12.4], [2.2, 9.179, 11.673], [2.822, 6.691, 12.711], [3.284, 7.019, 8.659], [5.412, 4.876, 8.53], [5.164, 3.632, 11.618], [3.741, 0.532, 10.907], [8.866, 4.083, 13.369], [1.871, 3.975, 7.214], [2.992, 4.091, 15.168], [6.883, 3.196, 6.25], [1.319, 6.12, 12.441], [4.425, 3.747, 15.76], [3.531, 8.483, 6.523], [4.203, 3.912, 17.41], [0.426, 2.668, 5.49], [3.326, 8.162, 12.372], [5.512, 3.273, 8.645], [0.095, 1.511, 8.477], [9.043, 6.786, 10.383], [7.716, 4.772, 11.062], [1.076, 6.73, 10.966], [0.287, 7.014, 13.384], [6.562, 4.777, 6.12], [5.474, 2.875, 10.186], [10.413, 0.947, 12.564], [9.273, 9.528, 9.253], [9.449, 0.382, 8.379], [4.343, 6.039, 6.444], [8.344, 2.953, 5.642], [9.712, 1.138, 11.17], [4.836, 5.15, 11.44], [4.232, 8.303, 10.96], [0.892, 5.282, 7.315], [4.426, 1.811, 6.403], [4.299, 2.592, 7.826], [5.72, 2.302, 5.555], [7.602, 1.518, 22.86], [0.392, 2.817, 19.033], [2.349, 0.374, 23.279], [0.733, 7.588, 19.171], [4.101, 1.524, 22.859], [3.718, 1.015, 18.548], [9.621, -0.051, 18.104], [2.346, 5.628, 23.287], [0.598, 2.778, 21.281], [9.349, 8.068, 23.229], [5.825, 9.152, 19.7], [1.865, 7.621, 15.337], [4.282, 2.797, 19.101], [5.853, 0.374, 23.283], [0.908, 1.097, 18.159], [5.633, 4.78, 15.42], [7.499, 4.48, 17.677], [7.507, 3.033, 19.14], [9.078, 1.63, 19.091], [0.596, 5.303, 21.472], [4.096, 6.778, 22.857], [2.403, 10.241, 17.814], [9.349, 9.435, 21.75], [9.425, 3.169, 15.235], [7.604, 7.951, 19.175], [5.948, 6.718, 18.851], [7.869, 9.052, 15.901], [9.297, 6.698, 19.205], [9.346, 5.626, 23.29], [0.598, 1.521, 22.86], [5.85, 9.439, 21.754], [6.128, 1.785, 18.593], [5.848, 5.63, 23.286], [0.633, 8.977, 17.722], [7.645, 9.495, 17.908], [2.274, 3.65, 19.344], [7.601, 0.053, 21.462], [5.848, 2.816, 23.234], [9.35, 2.812, 23.242], [2.348, 9.442, 21.751], [2.345, 8.069, 23.223], [0.598, 8.029, 21.27], [7.599, 6.775, 22.859], [0.598, 0.056, 21.464], [9.348, 4.185, 21.768], [7.608, 2.776, 21.281], [5.845, 8.07, 23.229], [4.183, 9.009, 17.663], [4.099, 8.03, 21.271], [9.393, 4.172, 19.542], [6.067, 6.07, 16.843], [2.52, 6.579, 19.266], [9.24, 5.172, 15.654], [3.752, 8.294, 15.721], [0.641, 5.928, 17.694], [7.603, 8.025, 21.273], [4.098, 5.302, 21.474], [5.818, 4.018, 19.746], [4.102, 0.056, 21.467], [5.849, 4.19, 21.764], [2.35, 2.815, 23.234], [6.068, -0.026, 16.187], [9.165, 0.031, 16.199], [7.235, 9.824, 14.083], [0.597, 6.777, 22.856], [6.033, 7.71, 15.517], [4.181, 7.716, 19.186], [9.347, 0.369, 23.28], [9.401, 9.17, 19.69], [7.601, 5.302, 21.473], [2.346, 4.188, 21.763], [4.1, 2.778, 21.277], [9.292, 5.415, 17.658], [9.002, 6.177, 13.997], [6.253, 8.196, 13.534], [4.038, 6.618, 17.002], [1.158, 4.586, 12.683], [2.868, 10.054, 15.898], [10.097, 3.456, 17.204], [7.969, 6.995, 17.149], [9.466, 7.955, 15.146], [0.576, 2.07, 14.696], [2.592, 5.304, 17.674], [4.372, 6.363, 10.071], [2.384, 9.125, 19.615], [5.615, -0.04, 18.152], [2.201, 3.322, 13.644], [4.262, 8.542, 13.625], [6.266, 1.022, 14.699], [7.784, 2.124, 15.001], [4.954, 2.266, 15.338]]}, "run_times": ["melt and quench of 2 cells with the learned potential PET-MAD, 64 runs (163 atoms): 2,509 to 5,820 s each on 4 vCPUs (AMD EPYC, Intel Xeon).", "r²SCAN relaxation, 128 runs (163 atoms): 96 to 949 s each on 16 vCPUs (AMD EPYC, Intel Xeon).", "HSE06 single point, 4 runs (163 atoms): 372 to 1,101 s each on 16 vCPUs (AMD EPYC, Intel Xeon)."]}